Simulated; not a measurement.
{"formula": "ZrNiBC", "space_group": "P4/nmm", "property": "phonon-limited electrical resistivity", "method": {"name": "Harmonic phonons and their coupling to the electrons by linear response in r²SCAN, without spin–orbit coupling, and then the Boltzmann equation, whose result our own script scales to the converged plasma energy", "program": "dft", "known_error": "In our tests it gave 0.35 to 1.6 times the measured resistivities of 37 compounds, and typically 0.85 times."}, "notes": ["The mesh of phonons stands for a supercell 12 Å wide. The electrons' smearing of 0.4 eV, with which the phonons were calculated, can hide a weak charge-density wave. For the sums over the Fermi surface, the phonons and their coupling were interpolated onto a much denser mesh.", "The resistivity that is given without an axis is the inverse of the conductivity's mean over directions, the mean free path is a mean too, and the plasma energy a root mean square.", "In our tests on 20 superconductors, λ in r²SCAN was typically 1.5 times the value inferred from experiment."], "caution": "Some of these results are doubtful; see the notes after them.", "values": {"resistivity_300K_microohm_cm": 27, "resistivity_by_axis_300K_microohm_cm": {"a": 33, "c": 20}, "resistivity_rise_300K_percent_per_K": 0.45, "resistivity_77K_microohm_cm": 2.2, "resistivity_of_8nm_wire_along_best_of_three_axes_300K_microohm_cm": 29, "current_weighted_mean_free_path_300K_nm": 4.4, "drude_lifetime_300K_fs": 8.1, "electronic_thermal_conductivity_by_wiedemann_franz_300K_W_per_m_K": 27, "plasma_energy_eV": 4.7, "plasma_energy_by_axis_eV": {"a": 4.2, "c": 5.6}, "root_mean_square_fermi_speed_1e6_m_per_s": 0.44, "states_of_both_spins_at_fermi_level_per_eV_per_atom": 0.48, "electron_phonon_coupling_lambda": 0.58, "transport_electron_phonon_coupling": 0.64, "phonon_energy_below_which_half_of_the_transport_coupling_lies_meV": 27, "phonon_energy_below_which_half_of_the_resistivity_at_77K_lies_meV": 21}, "structure": {"origin_choice": 2, "cell": {"a": 3.381, "c": 7.459}, "sites": [["Zr", "2c", 0.25, 0.25, 0.3416], ["Ni", "2a", 0.75, 0.25, 0], ["B", "2c", 0.25, 0.25, 0.8416], ["C", "2c", 0.25, 0.25, 0.6373]], "relaxed_in": "r²SCAN", "starting_structure": "a calculated one, made by putting other elements into a structure from the Materials Project or the Crystallography Open Database and relaxing it with the learned potential PET-OMat"}, "ground_state": {"method": "r²SCAN", "program": "dft", "energy_above_hull_meV_per_atom": 0, "magnetic_order": "none"}, "notes_on_the_results": {"notes": ["In μΩ cm, the resistivity is 1207 times the transport coupling, λ_tr, over the square of the plasma energy in eV, times 0.81 for how fully 300 K excites the phonons, and times 0.97 for the rest: the current favours the states that scatter least, and the bands change within kT of the Fermi level. The rise with temperature and the value at 77 K are by Ziman's formula, which at 77 K lay 10 to 80% above the full Boltzmann equation in our tests.", "The wire is a square one along c, the best of three directions at right angles, whose walls scatter every electron diffusely. Wires in other directions may differ: in our two tests on cubic metals, they gave up to 7% more in NiAl, and about twice as much in ReO₃.", "The mean free path isn't scaled to the converged plasma energy, and its convergence with the mesh for the Fermi surface wasn't checked. With an eighth of the points on the mesh for the Fermi surface, the resistivity comes out 1% lower, and the wire's differs by 1%. The full mesh's density of states is within 3% of the converged one. The phonons' own mesh wasn't refined. At q = (0, 0, 0.5), q = (0.5, 0, 0.5) and q = (0.5, 0.5, 0.5) in the reciprocal axes of the cell that is given, where a distortion would double the primitive cell, the phonons are merely interpolated, so an instability there could be missed."]}, "run_times": {"this_property": ["r²SCAN single point, 2 runs (8 atoms): 6 s (100 k-points) and 16 s (1,024 k-points) on 4 vCPUs (Intel Xeon).", "r²SCAN relaxation (8 atoms, 432 k-points, 4 steps): 20 s on 4 vCPUs (Intel Xeon).", "r²SCAN DFPT electron–phonon coupling with its ground state, Boltzmann resistivity and Eliashberg equations (8 atoms, 432 k-points, 16-point q-mesh, 8,192-point fine k- and q-mesh): 38 min on 60 vCPUs (Intel Xeon).", "Together these used 38 vCPU-hours."]}}